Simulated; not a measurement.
{"formula": "Sr2LaCu2GaO7", "space_group": "Ima2", "property": "magnetic ground state among collinear orders", "method": {"name": "r²SCAN", "program": "dft", "known_error": "On insulators without a U in our tests, it told rightly whether a magnet has a net moment or is an antiferromagnet in 124 of 135, missed measured ordered moments by 0.4 μB on average, and gave an order to 9 of 22 that really have none."}, "notes": ["The moments are spins alone, and a site's is that within a sphere whose radius is about 0.4 of its atom's shortest bond."], "caution": "Some of these results are doubtful; see the notes after them.", "structure": {"cell": {"a": 23.096, "b": 5.567, "c": 5.449}, "sites": [["Sr", "8c", 0.1532, 0.018, 0], ["La", "4a", 0, 0, 0.0037], ["Cu", "8c", 0.078, 0.5012, 0.0041], ["Ga", "4b", 0.25, 0.5708, 0.9653], ["O", "4b", 0.25, 0.6261, 0.6215], ["O", "8c", 0.0679, 0.2481, 0.2527], ["O", "8c", 0.0709, 0.7502, 0.7546], ["O", "8c", 0.1777, 0.0478, 0.5289]], "relaxed_in": "r²SCAN", "starting_structure": "a calculated one from the Materials Project"}, "values": {"magnetic_order": "antiferromagnetic", "kind_of_order_is_decided_in_this_method": true, "net_moment_μB_per_formula_unit": 0.0, "site_moments_μB": {"Cu": [0.51, -0.51]}, "list_of_orders": [{"order": "spins opposed in all of the Cu–Cu pairs at 3.61 Å, all at 3.88 Å, all at 3.90 Å, none at 5.30 Å and all at 7.97 Å", "energy_meV_per_magnetic_atom": -62}, {"order": "the ground state's order (spins opposed in all of the Cu–Cu pairs at 3.61 Å, all at 3.88 Å, all at 3.90 Å, none at 5.30 Å and none at 7.97 Å)", "energy_meV_per_magnetic_atom": -62}, {"order": "spins opposed in none of the Cu–Cu pairs at 3.61 Å, all at 3.88 Å, all at 3.90 Å, all at 5.30 Å and all at 7.97 Å", "energy_meV_per_magnetic_atom": -58}, {"order": "spins opposed in none of the Cu–Cu pairs at 3.61 Å, all at 3.88 Å, all at 3.90 Å, all at 5.30 Å and none at 7.97 Å", "energy_meV_per_magnetic_atom": -58}, {"order": "parallel spins (0.2 μB on Cu)", "energy_meV_per_magnetic_atom": 0}]}, "ground_state": {"method": "r²SCAN", "program": "dft", "energy_above_hull_meV_per_atom": 0}, "notes_on_the_results": {"notes": ["By their coarse meshes of k-points, the list's energies can be several meV off.", "Spins are opposed in all of the Cu–Cu pairs at 3.60 Å and in all at 3.89 Å. The pairs that O bridges at over 140° are Cu–O–Cu at 3.89 Å (170°) and 3.90 Å (166°), all opposed.", "This is the lowest state found from 13 collinear starts. The list's distances and energies, per Cu, are from rougher runs with fewer k-points, on the structure relaxed from parallel spins. With the two compared states relaxed and with the full k-points, this state lies 67 meV per Cu below the state without moments. The order that is lowest in the list has no final run to set against this one, so the pattern of the opposed spins is in doubt. The list leaves out further states, from −31 up. In the list, the state at 0 is a metal.", "Without a U, the gap in r²SCAN of a compound with moments on an open d shell can be several times too narrow."]}}